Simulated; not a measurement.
{"formula": "WPt2", "space_group": "Immm", "property": "vacancy", "of": {"defect": "Pt vacancy", "charge": 0}, "method": {"name": "r²SCAN supercell, relaxed in a fixed cell", "program": "dft", "known_error": "In 25 pure metals the vacancy's energy was 0.3 eV from the measured one on average and up to 1.1 eV off; no alloy or metallic compound was checked, and of magnetic compounds only two oxides, whose O vacancies were 0.3 and 0.9 eV too high."}, "notes": ["It is in a supercell of 48 atoms that repeats every 9.7 Å.", "In the compound the chemical potential of Pt is at most its element's, and wherever it is lower, the vacancy costs less by as much.", "The values leave out spin–orbit coupling."], "values": {"formation_energy_with_its_atom_put_in_its_element_eV": 2.29, "the_same_with_no_atom_moved_eV": 2.65, "element_as": "fcc Pt (space group Fm-3m)", "change_of_net_moment_muB": 0.0}, "structure": {"cell": {"a": 2.773, "b": 3.954, "c": 8.3}, "sites": [["W", "2a", 0, 0, 0], ["Pt", "4i", 0, 0, 0.3369]], "relaxed_in": "r²SCAN", "starting_structure": "a calculated one from the Materials Project"}, "ground_state": {"method": "r²SCAN", "program": "dft", "energy_above_hull_meV_per_atom": 0, "magnetic_order": "none"}, "notes_on_the_results": {"notes": ["Relaxing moves the nearest atoms: 7 Pt by 0.09 Å inwards on average; 5 W by 0.02 Å inwards on average.", "A learned potential (PET-OMat) gave DFT its first guess, and found no other low minimum by pushing the atoms around this vacancy."]}, "run_times": {"this_property": ["The learned potential PET-OMat, relaxations of a supercell with a vacancy (47 atoms, 1 defect position): 27 s on 16 vCPUs (AMD EPYC).", "r²SCAN relaxation in a fixed cell, 2 runs (3×3×3 k-mesh): 40 s (48 atoms, 5 steps) and 57 s (47 atoms, 6 steps) on 16 vCPUs (AMD EPYC).", "r²SCAN single point, 4 runs (47 atoms): from 27 s (3×3×3 k-mesh) to 1.8 min (6×6×6 k-mesh) on 16 vCPUs (AMD EPYC), summing to 4.5 min.", "r²SCAN single point, 2 runs (3 atoms): 4 s (432 k-points) and 11 s (3,456 k-points) on 4 vCPUs (AMD EPYC).", "Together these used 1.8 vCPU-hours.", "Its runs, timed or not, include those on the perfect crystal, but not any shared ones behind its element's energy."]}}